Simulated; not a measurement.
{"formula": "TiNb3Cr8", "space_group": "P3m1", "property": "plasma frequency and Fermi velocity", "method": {"name": "r²SCAN", "program": "The DFT code and BoltzTraP2 26.3.1", "known_error": "In our tests on 28 metals, its plasma frequencies missed the measured ones by 13% in the median and were mostly too high, most of all in the magnets Fe and FeSn, at 1.7 and 2.6 times the measured."}, "notes": ["BoltzTraP2 interpolated the bands from 161 irreducible k-points. The sums over the Fermi surface are at 300 K, without spin–orbit coupling. The plasma frequency is Drude's, unscreened. All electrons are taken to have one mean free path λ, which isn't calculated. Correlations that make electrons heavier are left out.", "These are the figures of the magnetic order that is given, and can change much with that order.", "The remaining notes are on the crystal's structure and ground state.", "r²SCAN puts the magnetic metals Cr, Fe and Co too low in energy beside many of their compounds, so one that has been made can seem unstable, most of all where that element is among its competing phases."], "caution": "The crystal's structure or ground state is in some doubt; see the notes after the results.", "structure": {"cell": {"a": 4.865, "c": 8.011}, "sites": [["Ti", "1a", 0, 0, 0], ["Nb", "1a", 0, 0, 0.3773], ["Nb", "1b", "1/3", "2/3", 0.4988], ["Nb", "1b", "1/3", "2/3", 0.8809], ["Cr", "1c", "2/3", "1/3", 0.4392], ["Cr", "1c", "2/3", "1/3", 0.9386], ["Cr", "3d", 0.4974, 0.5026, 0.1879], ["Cr", "3d", 0.8366, 0.1634, 0.6904]], "relaxed_in": "r²SCAN", "starting_structure": "a calculated one from the Alexandria database"}, "values": {"plasma_frequency_eV": 2.67, "rms_fermi_velocity_1e5_m_per_s": 2.42, "resistivity_times_mean_free_path_1e-16_ohm_m2": 18.5, "lowest_plasma_frequency_eV": 2.05, "highest_plasma_frequency_eV": 2.94, "resistivity_times_mean_free_path_along_best_axis_1e-16_ohm_m2": 16.4, "resistivity_times_mean_free_path_along_worst_axis_1e-16_ohm_m2": 25.2, "spin_polarisation_of_current_percent": -5}, "ground_state": {"method": "r²SCAN", "program": "dft", "energy_above_hull_meV_per_atom": 140, "magnetic_order": "ferrimagnetic", "kind_of_order_is_decided_in_this_method": false}, "notes_on_the_results": {"notes": ["The plasma frequency is 2.94 eV in the ab plane and 2.05 along c, with a root mean square of 2.67.", "The resistivity times λ is 16.4 × 10⁻¹⁶ Ω m² in the ab plane and 25.2 along c, with a harmonic mean of 18.5.", "The mean plasma frequency is 1.84 eV for the majority spin and 1.94 eV for the minority spin, which add in squares. In these sums the two spins have 0.34 and 0.30 states per eV and atom, with root-mean-square velocities of 2.29 and 2.55 × 10⁵ m/s. With one relaxation time, the current's spin polarisation is 5%, in favour of the minority spin.", "The remaining notes are on the crystal's structure and ground state.", "DFT often gives a metal weak moments that the real one lacks, so this one's may not be real."]}, "run_times": {"this_property": ["r²SCAN single point with band energies, 3 runs (12 atoms, 600 k-points, spin-polarised): from 40 s (bands at 54 k-points) to 77 s (bands at 320 k-points) on 16 vCPUs (AMD EPYC), summing to 2.9 min.", "BoltzTraP2, band interpolation and Boltzmann transport, 2 runs (12 atoms, 20 bands): 7 s (54 irreducible k-points) and 7 s (161 irreducible k-points) on 4 vCPUs (AMD EPYC).", "Together these used 47 vCPU-minutes."]}}